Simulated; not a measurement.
{"formula": "TaMnRu2", "space_group": "P4/mmm", "property": "relaxed structure and formation energy", "method": {"name": "r²SCAN", "program": "dft", "known_error": "On magnetic metals in our tests, it missed measured formation enthalpies by 0.08 eV per atom and volumes by 2% on average. Its competing phases and elements may have used any of our builds. Put on one zero, their energies agreed within 0.13 meV per atom in nine of ten, but about one magnetic run in fifty ended in another state."}, "notes": ["A learned potential took the relaxation's first steps, and DFT finished it. No distortion of lower symmetry was looked for, except any that an order of spins or orbitals brings, so the crystal may be unstable against one.", "The values with spin–orbit coupling rest on a further run, with no atom moved and the spins started along c. All the others leave it out.", "The hull is built from a list of measured and predicted phases of these elements, in the same method. Most of those were relaxed by a learned potential and then loosely by DFT, which in a few left the potential's cell as it was.", "In our tests the cohesive energies of 22 transition metals missed by 0.4 eV per atom on average, and a compound carries its elements' errors in proportion.", "The states at the Fermi level are averaged over about 0.1 eV.", "The formation energy is relative to bcc Ta, antiferromagnetic δ-Mn (lower in r²SCAN than its usual form) and hcp Ru.", "A non-collinear magnetic order, of which none was calculated, may be lower.", "r²SCAN can give a metal moments that are too large, or that the real one lacks, and can choose the wrong order."], "values": {"formation_energy_eV_per_atom": -0.38, "energy_above_hull_meV_per_atom": 15, "cohesive_energy_eV_per_atom": 6.32, "band_gap_eV": 0.0, "states_at_fermi_level_per_eV_per_atom": 0.43, "unenhanced_sommerfeld_coefficient_mJ_per_K2_per_mol_of_atoms": 1.02, "density_g_per_cm3": 12.26, "volume_Å3_per_atom": 14.84, "magnetic_order": "antiferromagnetic", "kind_of_order_is_decided_in_this_method": true, "net_moment_μB_per_formula_unit": 0.0, "formation_energy_with_spin_orbit_eV_per_atom": -0.385, "band_gap_with_spin_orbit_eV": 0.0, "states_at_fermi_level_with_spin_orbit_per_eV_per_atom": 0.44, "dimensions_of_bonding": 3, "is_polar": false, "nearest_neighbours_Å": {"Mn–Ru": 2.68, "Ta–Ru": 2.69}, "neighbours": {"Ta": "8 Ru at 2.69 Å, 2 Mn at 3.03 Å and 4 Ta at 3.13 Å", "Mn": "8 Ru at 2.68 Å, 2 Ta at 3.03 Å and 4 Mn at 3.13 Å", "Ru": "4 Mn at 2.68 Å, 4 Ta at 2.69 Å and 6 Ru (1 at 3.02, 1 at 3.04 and 4 at 3.13 Å)"}, "lowest_mixture_of_other_formulas": [{"formula": "Ta2MnRu3", "space_group": "P4/mmm", "share_of_atoms": 0.75, "formation_energy_eV_per_atom": -0.429, "structure_is_from": "Alexandria"}, {"formula": "MnRu", "space_group": "Pm-3m", "share_of_atoms": 0.25, "formation_energy_eV_per_atom": -0.122, "structure_is_by_analogy": true}], "energy_above_that_mixture_meV_per_atom": -28}, "structure": {"cell": {"a": 3.129, "c": 6.062}, "sites": [["Ta", "1a", 0, 0, 0], ["Mn", "1b", 0, 0, 0.5], ["Ru", "2h", 0.5, 0.5, 0.251]], "relaxed_in": "r²SCAN", "before_relaxation": {"source": "a calculated one from the Open Quantum Materials Database", "space_group": "P4/mmm", "cell": {"a": 3.144, "c": 6.02}, "sites": [["Ta", "1a", 0, 0, 0], ["Mn", "1b", 0, 0, 0.5], ["Ru", "2h", 0.5, 0.5, 0.2559]]}}, "notes_on_the_results": {"notes": ["The crystal lies 15 meV per atom above another structure of this formula, one from the Materials Project in space group Fm-3m. That structure has a formation energy of −0.396 eV per atom and 14.8 Å³ per atom, and is listed with 4 atoms in its primitive cell. On its own mesh of k-points, that structure's gap is zero in r²SCAN."]}, "run_times": {"relaxation_and_ground_state": ["The learned potential PET-OMat, first guess at the structure, which DFT may not use (4 atoms): 11 s on 4 vCPUs (Intel Xeon).", "r²SCAN single point, 8 runs (spin-polarised): from 6 s (4 atoms, 150 k-points) to 26 s (8 atoms, 256 k-points, light settings) on 4 vCPUs, summing to 2.2 min.", "r²SCAN single point, 3 runs (16 atoms, spin-polarised): from 7 s (128 k-points, light settings) to 29 s (384 k-points) on 16 vCPUs (AMD EPYC), summing to 46 s.", "r²SCAN relaxation (4 atoms, 648 k-points, spin-polarised, 6 steps): 26 s on 4 vCPUs (Intel Xeon).", "r²SCAN relaxation, 5 runs (spin-polarised): from 9 s (8 atoms, 324 k-points, 5 steps) to 28 s (16 atoms, 384 k-points, 4 steps) on 16 vCPUs (AMD EPYC), summing to 93 s.", "r²SCAN single point with band energies (16 atoms, 384 k-points, bands at 164 k-points, spin-polarised): 32 s on 16 vCPUs (AMD EPYC).", "r²SCAN single point with density of states (16 atoms, 105 k-points, 840-point k-mesh for the density of states, spin-polarised): 30 s on 16 vCPUs (AMD EPYC).", "r²SCAN+SOC single point with density of states (16 atoms, 105 k-points, 840-point k-mesh for the density of states): 1.7 min on 16 vCPUs (AMD EPYC).", "Together these used 93 vCPU-minutes."]}}